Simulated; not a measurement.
{"formula": "BaRuO3", "space_group": "R-3m", "property": "relaxed structure and ground state", "method": {"name": "revPBE", "program": "dft", "in_general": "The crystal is relaxed with density functional theory in a plane-wave PAW code, using revPBE, a GGA functional, with spin. DFT starts from a learned potential's guess (PET-MAD or PET-OMat) where that lies near the starting structure, and from the starting structure too where the guess goes far. A few collinear magnetic orders are tried wherever a moment survives, and the relaxation keeps the starting symmetry unless such an order lowers it. All this is at 0 K, for perfectly ordered crystals, without zero-point energy, spin–orbit coupling, a Hubbard U or long-range dispersion forces.", "caveats": ["The ground state's runs didn't search the filling of the open d or f shell, so a state of lower energy, perhaps with a gap, may have been missed."]}, "caution": "Some of these results are doubtful; see the notes after them.", "structure": {"cell": {"a": 5.845, "c": 22.037}, "sites": [["Ba", "3a", 0, 0, 0], ["Ba", "6c", 0, 0, 0.2215], ["Ru", "3b", 0, 0, 0.5], ["Ru", "6c", 0, 0, 0.3836], ["O", "9e", 0.5, 0, 0], ["O", "18h", 0.1539, 0.8461, 0.559]], "relaxed_in": "revPBE", "starting_structure": "a calculated one from the Materials Project", "before_relaxation": {"space_group": "R-3m", "cell": {"a": 5.795, "c": 21.589}, "sites": [["Ba", "3a", 0, 0, 0], ["Ba", "6c", 0, 0, 0.2179], ["Ru", "3b", 0, 0, 0.5], ["Ru", "6c", 0, 0, 0.3831], ["O", "9e", 0.5, 0, 0], ["O", "18h", 0.156, 0.844, 0.5585]]}}, "values": {"volume_Å3_per_atom": 14.49, "density_g_per_cm3": 6.56, "formation_energy_eV_per_atom": -1.652, "band_gap_eV": 0.0, "magnetic_order": "ferrimagnetic", "net_spin_moment_μB_per_formula_unit": 0.01, "largest_atomic_spin_moment_μB": 0.75}, "notes_on_the_results": {"notes": ["Relaxed BaRuO₃: space group R-3m, 15 atoms in the primitive cell, 14.49 Å³ per atom, 6.56 g/cm³", "Neighbours: Ba1 has 12 O (6 at 2.92 and 6 at 2.99 Å) [BaO₁₂ cuboctahedron]. Ba2 has 12 O (6 at 2.93, 3 at 2.99 and 3 at 3.10 Å) [BaO₁₂ anticuboctahedron]. Ru1 has 6 O at 2.03 Å [RuO₆ octahedron, angles 83 to 97°]. Ru2 has 6 O (3 at 2.01 and 3 at 2.02 Å) [RuO₆ octahedron, angles 84 to 93°]. O1 has 2 Ru at 2.02 Å (180° apart) and 4 Ba (2 at 2.92 and 2 at 2.99 Å). O2 has 2 Ru at 2.01 and 2.03 Å (79° apart) and 4 Ba (2 at 2.93, 1 at 2.99 and 1 at 3.10 Å). The shortest Ru–Ru distance is 2.57 Å and Ba–Ru 3.55 Å.", "Formation energy: −1.652 eV per atom, from bcc Ba (space group Im-3m), hcp Ru (space group P6_3/mmc) and O₂ molecules.", "Magnetism: ferrimagnetic, with a net moment of 0.01 μB per formula unit (μ₀M = 0.001 T). Spins are opposed in all of the Ru2–Ru2 pairs at 4.04 Å and in all at 5.13 Å. The pairs that O bridges at over 140° are Ru–O–Ru at 4.04 Å (180°), all opposed. The moments within atomic spheres, whose radii are about 0.4 of each atom's shortest bond and so grow with it, are Ru1 −0.24; Ru2 0.75 and −0.48; O1 0.04; O2 0.04 and −0.08 μB.", "This is the lowest state found from 16 collinear starts. On the structure relaxed from parallel spins, rougher runs with fewer k-points give the states these energies in meV per magnetic atom, by the share of pairs that are opposed: this order (half of Ru1–Ru2 at 2.56 Å and all of Ru2–Ru2 at 4.03 Å), −6.7; all of Ru1–Ru2 at 2.56 Å and none of Ru2–Ru2 at 4.03 Å, 0; half of Ru1–Ru2 at 2.56 Å and 2/3 of Ru2–Ru2 at 4.03 Å, +0.6. With each relaxed and with the full k-points, this state lies 12.1 meV per magnetic atom below the state that parallel spins led to. Some spins of a parallel start turned over by themselves, so there is no relaxed parallel state to compare with. The list leaves out further states, from +2.8 up. The atoms that count as magnetic here are 2/3 of the Ru.", "This order shifts atoms by up to 0.02 Å, which is averaged out in the structure above.", "Band gap (revPBE): none, or under 0.05 eV, as the valence and conduction bands touch or nearly do. The density of states at the Fermi level, averaged over about 0.1 eV, is 0.20 per eV per atom. Its spin polarisation is 13%, in favour of the spin of the positive moments. It is on the verge of being a half-metal, and isn't counted as one: the spin of the positive moments has a gap of 0.05 eV, with the Fermi level within 0.05 eV of its lower edge."]}, "run_times": {"this_calculation": ["revPBE single point, 14 runs: from 7 s (15 atoms, 108 k-points, light settings) to 42 s (15 atoms, 108 k-points, spin-polarised, light settings) on 4 vCPUs (AMD EPYC), summing to 4.5 min.", "revPBE single point, 8 runs (spin-polarised): from 9 s (30 atoms, 54 k-points, light settings) to 3.7 min (30 atoms, 392 k-points) on 16 vCPUs, summing to 5.2 min.", "revPBE relaxation, 3 runs (spin-polarised): from 17 s (15 atoms, 196 k-points, 7 steps) to 59 s (30 atoms, 108 k-points, 5 steps) on 16 vCPUs (AMD EPYC), summing to 93 s.", "revPBE single point (30 atoms, 64 k-points, spin-polarised, light settings): 72 s on 16 vCPUs (AMD EPYC).", "revPBE single point with band energies, 4 runs (15 atoms, 784 k-points, spin-polarised): from 23 s (bands at 12 k-points) to 91 s (bands at 435 k-points) on 16 vCPUs, summing to 3.5 min.", "Together these used 3.3 vCPU-hours."]}}